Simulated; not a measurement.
{"formula": "Ga2TeSe2", "space_group": "I4_1md", "property": "large polarons", "method": {"name": "r²SCAN+rVV10, by Fröhlich's model and Feynman's solution of it, from the band masses, the Born charges and the vibrations at Γ, with the response to a field in r²SCAN", "program": "dft", "known_error": "In our tests on six simple semiconductors and halides, the electrons' coupling lay within 20% of the value that follows from measurements in five (listed by Devreese, arXiv:cond-mat/0004497) and was half of it in CuCl (whose measured phonon we took from memory), and holes, edges of d or f bands and compounds of Pb, Bi or Po weren't tested."}, "notes": ["Spin–orbit coupling is left out. Where the edge is made of the p, d or f levels of Te or Se, it can change a mass severalfold, and the other values change with the mass.", "Masses are in electron masses, at the polar phonons' energy from each band edge, and α is the Fröhlich coupling. The model leaves out short-range forces, which can trap a carrier whatever its α.", "Here k is in the reciprocal vectors of the cell that is given.", "The remaining notes are on the crystal's structure and ground state.", "The gap in r²SCAN+rVV10 is typically 20 to 30% too narrow, by our tests.", "With spin–orbit coupling a gap in r²SCAN+rVV10 is usually too narrow, so it needn't be nearer the real one than the gap without."], "structure": {"cell": {"a": 7.279, "c": 10.676}, "sites": [["Ga", "8b", 0, 0.2252, 0], ["Te", "4a", 0, 0, 0.5994], ["Se", "8b", 0, 0.2496, 0.2255]], "relaxed_in": "r²SCAN+rVV10", "starting_structure": "a calculated one from the Materials Project"}, "values": {"electron_frohlich_coupling": 0.63, "electron_polaron_binding_meV": 16, "electron_polaron_mass_m_e": 0.42, "hole_frohlich_coupling": 0.95, "hole_polaron_binding_meV": 24, "hole_polaron_mass_m_e": 1.3, "mean_longitudinal_polar_phonon_meV": 25}, "ground_state": {"method": "r²SCAN+rVV10", "program": "dft", "energy_above_hull_meV_per_atom": 0, "magnetic_order": "none"}, "notes_on_the_results": {"notes": ["ε∞ is 6.44 and ε₀ is 8.93, and 1/ε∞ − 1/ε₀, as a mean over directions, is 0.0431. The longitudinal polar modes that screen most lie between 10 and 33 meV. One mean stands for them only roughly.", "Electrons, at the zone-boundary point k = (0.5, 0, 0.5): the conductivity mass is 0.37, and α uses ⟨√m⟩² = 0.37. Summed over the polar modes, α is 0.63, and with a mean phonon of 25 meV the length √(ħ/2mω) is 20.1 Å. The polaron is bound by 16.0 meV, and its mass is 0.42. Another valley, 0.12 eV further from the gap, is left out.", "Holes, at Γ: the conductivity mass is 1.1, and α uses ⟨√m⟩² = 0.86, over 2 bands. Summed over the polar modes, α is 0.95, and with a mean phonon of 25 meV the length √(ħ/2mω) is 13.3 Å. The polaron is bound by 24.3 meV, and its mass is 1.3. By direction and band, the masses run from about 0.18 to 2.5 or more, so one mass stands for them only roughly."]}, "run_times": {"this_property": ["r²SCAN+rVV10 finite-difference Γ-point phonons with their ground state (10 atoms, 75 k-points): 3.1 min on 16 vCPUs (AMD EPYC).", "r²SCAN DFPT permittivity and Born charges with their ground state (10 atoms, 75 k-points, 144-point k-mesh for the field's response in a reduced basis): 3.0 min on 16 vCPUs (AMD EPYC).", "r²SCAN+rVV10 single point with band energies, 2 runs (10 atoms, 75 k-points): 16 s (bands at 105 k-points) and 18 s (bands at 49 k-points) on 16 vCPUs.", "r²SCAN+rVV10 single point with band energies, 2 runs (10 atoms, 75 k-points, bands at 17 k-points): 25 to 36 s each on 4 vCPUs (Intel Xeon).", "Together these used 1.9 vCPU-hours."]}}